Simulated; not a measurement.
{"material": "amorphous Al₇₄Si₂₆ oxide", "family": "silicate glasses and oxynitrides", "design": {"base": "Al", "second": "Si", "second_percent": 26, "third": null, "third_percent": 0, "fourth": null, "fourth_percent": 0, "nitrogen": 0}, "nominal_atomic_percent": {"Al": 28.14, "O": 61.98, "Si": 9.89}, "method": "One cell of this glass, which learned potentials quenched from the melt and DFT then relaxed. One cell's values scatter about the glass's. Springs kept the hot anions from pairing. So fast a quench leaves more disorder than a real glass has, and the composition may really crystallise or unmix. VASP then calculated the cells in r²SCAN+rVV10 at one k-point, without spin. A cell counts as relaxed if no force is over 0.15 eV/Å. A learned potential proposes how the ions follow a strain or a field, and directions in which it slides are pinned. That can leave one cell's modulus a fifth too high. The moduli are Voigt's averages, an upper bound. Neighbours are counted within 1.32 times the cation's usual distance to its three nearest anions, and their means are over the cations. The mean bond length averages each kind of bond's median. The formation energy is from the elements' crystals and molecules, whose runs had their own cutoff and k-meshes, with no correction. The electrons' responses are plain r²SCAN's. The spectrum is of independent electrons on a finer mesh, with the empty bands raised by HSE06's shift. Tauc's line is fitted where α is 30,000 to 200,000 per cm, and no gap is given where it ends well below the cells' lowest transitions. The index is at 633 nm, from ε∞ in a finite field, with that spectrum's dispersion.", "check_against_measurements": {"summary": "Against measurements on dense films and bulk glasses of oxides and oxynitrides, this method's mean error, and its root-mean-square error in a change, were: density 1% low and 5% (45 cases); Young's modulus 18% low and 21% (29 cases); index 1% high and 3% (34 cases); dielectric constant κ 3% low and 37% (76 cases); Tauc gap 13% low and 23% (31 cases, and 1 with no value). Over amorphous materials of all sorts, they were 1% high and 2% for 50 bond lengths, and 1% high and 13% for 53 coordination numbers. No formation energy or thermal conductivity was compared.", "properties": {"density": {"bar": "met", "least_change_taken_as_resolved": "12%"}, "Young's modulus": {"bar": "missed, with an error in a change of 21% (23% among films), against a bar of 11% and 64% for predicting no change", "least_change_taken_as_resolved": "26%"}, "refractive index": {"bar": "missed, with an error in a change of 4.1% among films, against a bar of 3.5% and 19% for predicting no change", "least_change_taken_as_resolved": "7%"}, "dielectric constant κ": {"bar": "missed, with an error in a change of 37% (45% among films), against a bar of 15% and 90% for predicting no change", "least_change_taken_as_resolved": "45%"}, "Tauc gap": {"bar": "missed, with an error in a change of 23%, against a bar of 9% and 39% for predicting no change", "least_change_taken_as_resolved": "26%"}, "mean bond length": {"bar": "missed, with an error in a change of 2.7% among films, against a bar of 2% and 22% for predicting no change", "least_change_taken_as_resolved": "4%"}, "mean coordination number": {"bar": "missed, with an error in a change of 13% (15% among films), against a bar of 10% and 69% for predicting no change", "least_change_taken_as_resolved": "17%"}}}, "atoms_in_the_cell": {"Al": 28, "O": 62, "Si": 10}, "density_g_per_cm3": 2.99, "youngs_modulus_gpa": 129.682, "mean_coordination": 4.395, "mean_bond_length_angstrom": 1.768, "formation_energy_ev_per_atom": -3.129, "bulk_modulus_gpa": 88.655, "shear_modulus_gpa": 51.616, "failures": [], "structure_from_the_learned_potential": {"cubic_cell_side_angstrom": 10.428, "positions_angstrom": {"Al": [[1.401, 2.141, 5.399], [3.198, 4.572, 4.956], [7.792, 5.544, 4.911], [3.465, 8.058, 1.343], [10.378, 9.901, 4.329], [5.023, 1.243, 8.593], [6.449, 3.743, 10.302], [1.779, 0.258, 2.574], [4.126, 2.28, 0.656], [4.242, 1.765, 3.929], [7.259, 5.716, 1.864], [7.896, 3.154, 7.417], [2.226, 0.194, 10.244], [7.279, 5.712, 8.157], [0.268, 4.81, 5.547], [1.746, 4.212, 8.356], [4.203, 8.718, 8.619], [10.166, 5.333, 2.587], [5.473, 4.045, 2.961], [1.289, 3.107, 0.574], [10.395, 8.953, 9.303], [7.154, 9.251, 7.752], [1.279, 7.312, 4.128], [2.758, 4.851, 1.978], [9.479, 4.787, 10.049], [0.396, 8.358, 1.414], [2.238, 6.539, 9.951], [0.346, 1.582, 8.332]], "O": [[5.267, 2.651, 9.707], [10.147, 8.378, 7.737], [9.881, 3.105, 0.355], [8.237, 10.001, 8.952], [5.419, 0.904, 4.963], [0.41, 6.979, 2.545], [7.742, 4.106, 9.116], [7.105, 9.309, 3.386], [4.13, 5.121, 6.293], [7.665, 7.455, 7.625], [0.315, 8.391, 5.031], [9.094, 0.535, 4.739], [2.723, 6.417, 1.259], [1.532, 2.634, 9.165], [7.613, 4.797, 6.612], [3.898, 4.877, 3.3], [8.979, 6.136, 8.983], [0.26, 9.67, 2.591], [0.961, 7.743, 10.149], [5.887, 4.81, 1.18], [7.207, 7.37, 1.615], [3.87, 0.797, 10.139], [8.915, 5.298, 1.289], [2.953, 5.55, 8.572], [9.087, 2.498, 2.873], [3.497, 0.175, 3.377], [6.827, 9.782, 0.792], [5.573, 9.875, 8.435], [0.595, 0.174, 9.418], [7.329, 7.189, 4.947], [3.04, 3.687, 0.666], [2.716, 9.706, 8.406], [7.761, 2.592, 5.287], [1.788, 1.443, 1.208], [9.997, 5.985, 6.642], [1.669, 5.613, 4.676], [4.412, 7.51, 7.413], [3.811, 1.389, 7.34], [1.073, 4.256, 2.11], [9.019, 0.777, 0.845], [6.343, 2.194, 7.24], [9.367, 8.777, 0.373], [1.462, 3.909, 6.654], [5.385, 3.276, 4.66], [5.607, 5.49, 8.56], [3.682, 7.804, 9.996], [4.907, 8.573, 2.046], [2.214, 9.378, 1.184], [1.175, 0.834, 4.19], [10.291, 2.991, 5.088], [0.86, 5.024, 9.744], [2.882, 2.782, 4.678], [5.081, 8.582, 4.774], [1.305, 1.039, 6.869], [7.187, 9.581, 6.084], [7.327, 2.74, 0.991], [9.45, 5.24, 4.218], [3.003, 9.737, 5.785], [4.753, 2.44, 2.324], [2.758, 8.148, 3.611], [6.935, 4.978, 3.442], [9.37, 2.382, 7.803]], "Si": [[9.075, 2.08, 4.439], [9.334, 7.037, 7.619], [3.694, 9.251, 4.384], [6.712, 8.675, 4.851], [6.178, 2.16, 5.575], [4.328, 5.93, 7.647], [2.749, 0.225, 7.07], [6.484, 8.735, 2.001], [8.79, 2.282, 1.297], [8.271, 9.981, 0.147]]}}, "structure_relaxed_by_dft": {"cubic_cell_side_angstrom": 10.404, "positions_angstrom": {"Al": [[1.402, 2.149, 5.403], [3.207, 4.558, 4.942], [7.781, 5.535, 4.897], [3.445, 8.037, 1.365], [10.36, 9.876, 4.33], [5.014, 1.249, 8.564], [6.42, 3.758, 10.255], [1.763, 0.262, 2.572], [4.118, 2.274, 0.647], [4.232, 1.76, 3.913], [7.239, 5.712, 1.854], [7.883, 3.151, 7.384], [2.221, 0.182, 10.224], [7.267, 5.705, 8.138], [0.275, 4.79, 5.537], [1.741, 4.199, 8.337], [4.203, 8.698, 8.612], [10.134, 5.314, 2.577], [5.467, 4.035, 2.946], [1.28, 3.095, 0.572], [10.366, 8.933, 9.279], [7.14, 9.236, 7.738], [1.278, 7.285, 4.12], [2.745, 4.837, 1.978], [9.45, 4.775, 10.017], [0.395, 8.335, 1.414], [2.236, 6.525, 9.927], [0.346, 1.571, 8.315]], "O": [[5.242, 2.657, 9.67], [10.13, 8.373, 7.707], [9.854, 3.1, 0.35], [8.231, 9.978, 8.931], [5.404, 0.886, 4.945], [0.408, 6.954, 2.542], [7.736, 4.106, 9.09], [7.096, 9.31, 3.376], [4.139, 5.099, 6.283], [7.641, 7.448, 7.605], [0.324, 8.365, 5.028], [9.07, 0.528, 4.73], [2.713, 6.398, 1.259], [1.531, 2.623, 9.145], [7.591, 4.796, 6.587], [3.895, 4.868, 3.289], [8.958, 6.138, 8.965], [0.254, 9.643, 2.595], [0.956, 7.726, 10.12], [5.865, 4.811, 1.17], [7.18, 7.367, 1.606], [3.861, 0.793, 10.114], [8.888, 5.285, 1.282], [2.944, 5.538, 8.551], [9.042, 2.509, 2.869], [3.481, 0.174, 3.366], [6.799, 9.78, 0.782], [5.567, 9.857, 8.422], [0.596, 0.173, 9.402], [7.336, 7.184, 4.928], [3.03, 3.679, 0.664], [2.709, 9.67, 8.39], [7.745, 2.583, 5.3], [1.774, 1.441, 1.207], [9.997, 5.954, 6.645], [1.679, 5.593, 4.667], [4.42, 7.49, 7.407], [3.796, 1.378, 7.315], [1.064, 4.24, 2.105], [9.001, 0.774, 0.864], [6.322, 2.183, 7.235], [9.344, 8.757, 0.38], [1.472, 3.875, 6.635], [5.376, 3.259, 4.643], [5.6, 5.463, 8.563], [3.684, 7.788, 9.99], [4.884, 8.58, 2.056], [2.2, 9.355, 1.187], [1.171, 0.84, 4.189], [10.266, 2.988, 5.078], [0.853, 5.011, 9.718], [2.878, 2.777, 4.659], [5.075, 8.543, 4.76], [1.295, 1.023, 6.852], [7.171, 9.574, 6.074], [7.291, 2.738, 0.962], [9.435, 5.229, 4.212], [2.998, 9.692, 5.767], [4.747, 2.432, 2.311], [2.756, 8.114, 3.58], [6.923, 4.968, 3.432], [9.351, 2.378, 7.789]], "Si": [[9.052, 2.075, 4.432], [9.318, 7.029, 7.594], [3.692, 9.222, 4.359], [6.706, 8.664, 4.838], [6.16, 2.142, 5.568], [4.324, 5.909, 7.64], [2.737, 0.207, 7.047], [6.461, 8.735, 1.995], [8.755, 2.286, 1.291], [8.253, 9.964, 0.152]]}}, "run_times": ["melt and quench on the learned potential PET-MAD-S 1.6 (with VASP's single points, to correct its pressure), 6 runs (97 to 100 atoms): 4,912 to 6,642 s each on 4 vCPUs (AMD EPYC, Intel Xeon).", "r²SCAN+rVV10 relaxation in VASP, 6 runs (97 to 100 atoms): 165 to 815 s each on 16 vCPUs (AMD EPYC, Intel Xeon).", "r²SCAN response to a field in VASP, 4 runs (100 atoms): 798 to 1,053 s each on 16 vCPUs (AMD EPYC).", "r²SCAN response to a field in VASP (again, by damped steps, as the Born charges had missed their sum rule) (100 atoms): 676 s on 16 vCPUs (Intel Xeon).", "r²SCAN+rVV10 force constants in VASP, 4 runs (100 atoms): 365 to 678 s each on 16 vCPUs (AMD EPYC).", "r²SCAN+rVV10 elastic constants in VASP, 6 runs (97 to 100 atoms): 517 to 999 s each on 16 vCPUs (AMD EPYC, Intel Xeon).", "HSE06 levels in VASP, 4 runs (100 atoms): 101 to 207 s each on 16 vCPUs (AMD EPYC, Intel Xeon).", "r²SCAN optical spectrum in VASP, 4 runs (100 atoms): 263 to 502 s each on 16 vCPUs (AMD EPYC, Intel Xeon)."]}